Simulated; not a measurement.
{"material": "amorphous Zr₀.₉Si₀.₁O₂ on Ga₂AsP", "family": "amorphous insulators on silicon, germanium and other cubic channels", "design": {"channel": "Ga2AsP", "host": "Zr", "guest": "Si", "share": 0.1, "nitrogen": 0}, "what": "one cell of amorphous Zr₀.₉Si₀.₁O₂", "formula": "Zr30O66Si3", "method": "Quenched from the melt with the learned potential PET-MAD, which also gave the vibrations, and relaxed with its cell in r²SCAN (our DFT code). The gap with vibrations is from one snapshot, so its difference from the gap at rest is noisy. A gap is at Γ. It passes over one filled level for every 20 anions, and up to as many empty ones that are spread over fewer than ten atoms. The optical permittivity is from r²SCAN in VASP.", "check_against_measurements": {"summary": "This method failed its check, against internal photoemission from one group on 12 channels and photoemission from seven groups on silicon. Between channels, a change in the insulator's conduction edge over the channel's valence edge was 0.68 eV off (root mean square), where 0.5 was allowed and predicting no change gives 0.70. A change of insulator was 0.69 eV off for electrons, against 0.64, and 0.87 for holes, against 0.92. Without silica, both were about twice as far off as predicting no change. Against internal photoemission, the conduction edges of insulators other than silica lay 0.5 eV too low on silicon, on average, and 0.5 eV too high on germanium. Barriers for holes were 0.7 eV too high on average, and Al₂O₃'s and HfO₂'s on silicon 0.9 to 2.3 eV too high. Nine of the alloy channels weren't compared, SiGe among them. The channel's gap, which the barrier for electrons subtracts, is unchecked, as are the density, the permittivity and the bonds.", "properties": {}}, "caveats": ["By our own rule, a cell is partly crystallised if its cations' strongest Bragg peak is over half a perfect crystal's. Glassy ones have 0.15 to 0.4 of it, and some lie between.", "The hybrid's gaps of these glasses can miss those of real films by about 2 eV either way. Silica's is 9.9 eV against a measured 8.9 (Afanas'ev and Stesmans, 2000)."], "quench_ps": 14.1, "partly_crystallised": false, "density_g_cm3": 4.838, "optical_permittivity_zz": 4.181, "gap_ev": {"r2scan": 4.188, "hse06": 5.273, "dielectric_dependent_pbe0": 5.938, "dielectric_dependent_pbe0_with_vibrations": 5.692}, "cations": {"Si": {"anions_around": 4.0, "median_bond_angstrom": 1.628}, "Zr": {"anions_around": 6.367, "median_bond_angstrom": 2.11}}, "largest_force_left_ev_angstrom": 0.039, "structure_from_learned_potential": {"lattice_angstrom": [[11.028, 0.0, 0.0], [0.0, 11.028, 0.0], [0.0, 0.0, 11.028]], "sites_fractional": [["O", 0.6268, 0.5863, 0.5538], ["Zr", 0.9832, 0.5827, 0.9468], ["O", 0.8291, 0.2699, 0.2185], ["O", 0.5198, 0.1817, 0.011], ["Zr", 0.6216, 0.6463, 0.3818], ["Zr", 0.6335, 0.0474, 0.923], ["O", 0.4607, 0.2268, 0.2341], ["Zr", 0.0147, 0.5964, 0.4744], ["O", 0.6944, 0.8687, 0.9783], ["O", 0.213, 0.4528, 0.7967], ["Zr", 0.7232, 0.3959, 0.5525], ["O", 0.9625, 0.5467, 0.2959], ["O", 0.3533, 0.7294, 0.7628], ["O", 0.3209, 0.9453, 0.5857], ["O", 0.0056, 0.2111, 0.8261], ["Zr", 0.5083, 0.6862, 0.6633], ["Zr", 0.667, 0.9125, 0.1829], ["Zr", 0.4926, 0.5209, 0.12], ["O", 0.4662, 0.4433, 0.9551], ["Zr", 0.3029, 0.3526, 0.6483], ["O", 0.584, 0.6896, 0.8219], ["O", 0.8987, 0.7293, 0.0267], ["O", 0.6614, 0.0784, 0.2998], ["Si", 0.6513, 0.1047, 0.444], ["O", 0.5037, 0.9498, 0.0713], ["O", 0.3804, 0.2975, 0.8039], ["O", 0.4856, 0.5432, 0.308], ["O", 0.3449, 0.3583, 0.454], ["O", 0.3853, 0.0171, 0.2816], ["O", 0.3655, 0.1767, 0.5994], ["O", 0.2142, 0.104, 0.4171], ["O", 0.1452, 0.2603, 0.6242], ["Zr", 0.8997, 0.3053, 0.9508], ["O", 0.9349, 0.443, 0.8226], ["O", 0.084, 0.6427, 0.1152], ["O", 0.0761, 0.8665, 0.1857], ["O", 0.8804, 0.4648, 0.057], ["O", 0.6255, 0.4012, 0.7062], ["O", 0.1068, 0.431, 0.0076], ["Zr", 0.3458, 0.54, 0.4287], ["Zr", 0.2835, 0.3805, 0.9561], ["Zr", 0.3814, 0.0812, 0.1105], ["Si", 0.9273, 0.7401, 0.6681], ["O", 0.8638, 0.6745, 0.5566], ["O", 0.5787, 0.8265, 0.3276], ["O", 0.0206, 0.0242, 0.5609], ["Zr", 0.1894, 0.0764, 0.6073], ["O", 0.0726, 0.7218, 0.6349], ["Zr", 0.3767, 0.1769, 0.4003], ["Zr", 0.1223, 0.0931, 0.9357], ["O", 0.6461, 0.2487, 0.4689], ["O", 0.0293, 0.9274, 0.9331], ["O", 0.7993, 0.0327, 0.8322], ["O", 0.0019, 0.7745, 0.3885], ["O", 0.5542, 0.6804, 0.0871], ["O", 0.127, 0.4992, 0.5913], ["O", 0.9877, 0.182, 0.0645], ["Zr", 0.4112, 0.8819, 0.4237], ["Zr", 0.8604, 0.8566, 0.8939], ["O", 0.8479, 0.2517, 0.6382], ["O", 0.7554, 0.6489, 0.2469], ["O", 0.7246, 0.2704, 0.94], ["Si", 0.9695, 0.2076, 0.2127], ["O", 0.1276, 0.6818, 0.8829], ["O", 0.5128, 0.0554, 0.477], ["O", 0.8319, 0.882, 0.221], ["O", 0.8953, 0.6857, 0.8034], ["Zr", 0.8031, 0.4657, 0.229], ["Zr", 0.4889, 0.7839, 0.9459], ["O", 0.0599, 0.3204, 0.2447], ["O", 0.3272, 0.7457, 0.021], ["O", 0.2421, 0.8519, 0.3779], ["O", 0.8859, 0.8768, 0.6992], ["O", 0.4937, 0.9438, 0.8404], ["Zr", 0.4685, 0.0157, 0.675], ["O", 0.3644, 0.5363, 0.6201], ["Zr", 0.9993, 0.3589, 0.6732], ["O", 0.2554, 0.2109, 0.0159], ["Zr", 0.0873, 0.9397, 0.3537], ["O", 0.538, 0.8591, 0.6051], ["O", 0.7082, 0.4657, 0.3826], ["O", 0.2138, 0.0617, 0.7873], ["O", 0.5806, 0.1451, 0.7629], ["O", 0.7169, 0.0741, 0.0877], ["Zr", 0.1296, 0.4796, 0.1924], ["Zr", 0.2109, 0.628, 0.7273], ["Zr", 0.1622, 0.808, 0.0306], ["Zr", 0.5631, 0.3153, 0.845], ["O", 0.4323, 0.7009, 0.4664], ["Zr", 0.8663, 0.0656, 0.6563], ["O", 0.2388, 0.9823, 0.0418], ["O", 0.6385, 0.4101, 0.1467], ["O", 0.9065, 0.4458, 0.5353], ["O", 0.1865, 0.5667, 0.3569], ["O", 0.7451, 0.0348, 0.5304], ["Zr", 0.6382, 0.2206, 0.1639], ["O", 0.9932, 0.0896, 0.2909], ["Zr", 0.9349, 0.7349, 0.2174], ["O", 0.3082, 0.4642, 0.1348]]}, "structure_after_r2scan": {"lattice_angstrom": [[10.934, 0.052, -0.062], [0.052, 10.958, -0.081], [-0.062, -0.081, 11.106]], "sites_fractional": [["O", 0.6301, 0.5829, 0.5559], ["Zr", 0.9815, 0.5803, 0.9437], ["O", 0.8307, 0.2706, 0.2205], ["O", 0.5179, 0.1863, 0.0167], ["Zr", 0.6258, 0.6478, 0.3857], ["Zr", 0.6328, 0.051, 0.928], ["O", 0.4584, 0.2257, 0.2402], ["Zr", 0.014, 0.5976, 0.4708], ["O", 0.6929, 0.8717, 0.9786], ["O", 0.2146, 0.4561, 0.7947], ["Zr", 0.7187, 0.3981, 0.5509], ["O", 0.9634, 0.5446, 0.2925], ["O", 0.358, 0.7292, 0.7703], ["O", 0.3206, 0.943, 0.5839], ["O", 0.9986, 0.1998, 0.8186], ["Zr", 0.5113, 0.6858, 0.6663], ["Zr", 0.6659, 0.912, 0.1848], ["Zr", 0.4892, 0.5297, 0.1175], ["O", 0.4648, 0.4489, 0.9531], ["Zr", 0.3054, 0.3554, 0.6483], ["O", 0.5924, 0.6908, 0.8226], ["O", 0.8951, 0.7263, 0.0231], ["O", 0.6631, 0.0757, 0.3052], ["Si", 0.6502, 0.1047, 0.4482], ["O", 0.5027, 0.9497, 0.0748], ["O", 0.3782, 0.2949, 0.8053], ["O", 0.4855, 0.5501, 0.3047], ["O", 0.3454, 0.3593, 0.4549], ["O", 0.3786, 0.0177, 0.2814], ["O", 0.3653, 0.1773, 0.5996], ["O", 0.2105, 0.0983, 0.4217], ["O", 0.1464, 0.2632, 0.6266], ["Zr", 0.9006, 0.3015, 0.9468], ["O", 0.934, 0.4397, 0.821], ["O", 0.0839, 0.64, 0.1123], ["O", 0.08, 0.8643, 0.1826], ["O", 0.8792, 0.4628, 0.0544], ["O", 0.6115, 0.399, 0.7001], ["O", 0.1042, 0.4252, 0.004], ["Zr", 0.3485, 0.5414, 0.428], ["Zr", 0.2829, 0.3787, 0.9537], ["Zr", 0.3797, 0.0822, 0.1112], ["Si", 0.9243, 0.7443, 0.6645], ["O", 0.862, 0.6825, 0.5486], ["O", 0.58, 0.8269, 0.3293], ["O", 0.0165, 0.0295, 0.5748], ["Zr", 0.1884, 0.0769, 0.6101], ["O", 0.0716, 0.7269, 0.6342], ["Zr", 0.3738, 0.1755, 0.4031], ["Zr", 0.1241, 0.0863, 0.9317], ["O", 0.6383, 0.2513, 0.4658], ["O", 0.0314, 0.9212, 0.9308], ["O", 0.8002, 0.0347, 0.8421], ["O", 0.004, 0.7749, 0.3838], ["O", 0.5638, 0.6845, 0.0855], ["O", 0.1263, 0.5022, 0.5907], ["O", 0.9867, 0.1787, 0.0614], ["Zr", 0.4127, 0.8813, 0.4233], ["Zr", 0.8585, 0.8556, 0.893], ["O", 0.8422, 0.2609, 0.6367], ["O", 0.7567, 0.6507, 0.2487], ["O", 0.7251, 0.2698, 0.9339], ["Si", 0.9706, 0.2053, 0.2093], ["O", 0.1293, 0.6779, 0.8836], ["O", 0.5118, 0.0535, 0.4788], ["O", 0.834, 0.8829, 0.2168], ["O", 0.8972, 0.6851, 0.7973], ["Zr", 0.8006, 0.4669, 0.2247], ["Zr", 0.4929, 0.7841, 0.9449], ["O", 0.066, 0.3152, 0.2409], ["O", 0.3339, 0.7337, 0.0267], ["O", 0.2467, 0.8412, 0.3726], ["O", 0.8776, 0.8796, 0.7009], ["O", 0.4909, 0.947, 0.8458], ["Zr", 0.4673, 0.015, 0.6804], ["O", 0.3641, 0.5405, 0.6192], ["Zr", 0.9979, 0.3637, 0.668], ["O", 0.2538, 0.2082, 0.014], ["Zr", 0.0933, 0.9371, 0.3485], ["O", 0.5429, 0.8593, 0.614], ["O", 0.7093, 0.466, 0.38], ["O", 0.2219, 0.0585, 0.7877], ["O", 0.5808, 0.1445, 0.7661], ["O", 0.7146, 0.077, 0.0938], ["Zr", 0.1295, 0.4764, 0.1899], ["Zr", 0.2114, 0.6316, 0.7268], ["Zr", 0.1678, 0.8018, 0.0304], ["Zr", 0.5626, 0.3184, 0.8444], ["O", 0.44, 0.7014, 0.4708], ["Zr", 0.8659, 0.0741, 0.6693], ["O", 0.2417, 0.9771, 0.0372], ["O", 0.6342, 0.4113, 0.1459], ["O", 0.9049, 0.4509, 0.5333], ["O", 0.1873, 0.5631, 0.3557], ["O", 0.745, 0.0421, 0.539], ["Zr", 0.6344, 0.2215, 0.1734], ["O", 0.9949, 0.0872, 0.2868], ["Zr", 0.9356, 0.734, 0.2134], ["O", 0.3071, 0.4625, 0.1316]]}, "run_times": ["r²SCAN and HSE06 on the channel's crystal in our DFT code (8 atoms): 49 s on 16 vCPUs (AMD EPYC).", "melt, quench and vibrations of the glass with PET-MAD, 6 runs (99 atoms): 1,009 to 1,249 s each on 4 vCPUs (Intel Xeon).", "r²SCAN relaxation of the glass in our DFT code, 6 runs (99 atoms): 98 to 351 s each on 16 vCPUs (AMD EPYC, Intel Xeon).", "levels of the glass in our DFT code, once with HSE06 and twice with dielectric-dependent PBE0, 6 runs (99 atoms): 183 to 368 s each on 16 vCPUs (AMD EPYC).", "melt and quench of the insulator on the channel with PET-MAD, 10 runs (220 atoms): 783 to 2,062 s each on 16 vCPUs (AMD EPYC, Intel Xeon).", "r²SCAN relaxation of the stack in our DFT code, 10 runs (220 atoms): 161 to 301 s each on 16 vCPUs (AMD EPYC)."]}